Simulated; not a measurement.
{"formula": "Li4PbMnO6", "space_group": "C2", "property": "altermagnetism and spin splitting", "method": {"name": "r²SCAN+U (U = 1.7 eV on Mn)", "program": "dft", "known_error": "Its classing of a given order agreed with a second analysis for all 137 antiferromagnets in our tests, so it is as sure as the calculated order and structure."}, "notes": ["These values belong to the calculated collinear order, which may well not be the real one, and another order would have others.", "In the calculated order, spins are parallel out to 5.11 Å, and opposed in all of the Mn–Mn pairs at 5.20 Å and in half at 5.28 Å. The real crystal's pattern can be another.", "The values leave out spin–orbit coupling.", "The remaining notes are on the crystal's structure and ground state.", "In our tests on oxides, the gap in r²SCAN with a U missed measured ones by 0.5 eV on average, and was about as often too wide as too narrow.", "r²SCAN+U can choose the wrong magnetic order, or give one to a crystal that really has none."], "values": {"is_altermagnet": false, "largest_spin_moment_within_a_sphere_μB": 2.66}, "structure": {"cell": {"a": 5.204, "b": 9.197, "c": 5.115, "beta": 108.22}, "sites": [["Li", "2a", 0, 0, 0], ["Li", "2a", 0, 0.2888, 0], ["Li", "2a", 0, 0.671, 0], ["Li", "2b", 0, 0.8184, 0.5], ["Pb", "2b", 0, 0.4842, 0.5], ["Mn", "2b", 0, 0.1534, 0.5], ["O", "4c", 0.221, 0.0078, 0.733], ["O", "4c", 0.23, 0.1525, 0.2713], ["O", "4c", 0.2204, 0.3026, 0.7341]], "relaxed_in": "r²SCAN+U (U = 1.7 eV on Mn)", "starting_structure": "a calculated one from the Open Quantum Materials Database"}, "ground_state": {"method": "r²SCAN+U", "program": "dft", "energy_above_hull_meV_per_atom": 31, "magnetic_order": "antiferromagnetic"}, "notes_on_the_results": {"notes": ["It isn't an altermagnet, since a translation takes one spin's atoms to the other's, which makes the two spins' bands the same at every k-point. None of the orders that were searched is one."]}}